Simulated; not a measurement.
{"property": "capture of carriers at a defect's level", "host": "monoclinic HfO₂", "formula": "HfO2", "space_group": "P2_1/c", "defect": "In on a site of Hf next to N on a site of O", "symbol": "In_Hf–N_O", "level": "(0/-1)", "lies_on": "site 2 of O's 2 kinds (3 Hf at a mean 2.08 Å in the crystal)", "method": "Every value is calculated by DFT, and not measured, in our plane-wave PAW DFT code. Each is under its method's name: the screened hybrid HSE06; DD-r²SCAN, which is r²SCAN with a share of 1/ε∞ = 0.22 of unscreened exact exchange; the middle-range hybrid HISS; or plain r²SCAN, whose gap is too narrow. The cell has 144 sites, on r²SCAN's lattice, with one mean-value k-point and smooth cutoffs centred on 510 eV (HSE06 and HISS) and 540 eV (DD-r²SCAN and r²SCAN). Each charge's start came from a search of many sites, shapes and spins in r²SCAN and HSE06, on an earlier build. HSE06 relaxed those starts. To find two states that a downhill path joins, one charge's structure is then given the other charge and relaxed. Each method relaxed both states at those spins, and followed each along the line through the minima, with closed shells kept unpolarised. Lower electronic states were searched for at both minima's structures, and not at the other points. The points take a looser SCF tolerance than the default, which moved a test's energy by under 0.2 meV. Where the carrier leaves its orbital on the defect, the difference of the two curves is extended as a straight line. Levels have Kumagai and Oba's correction (Phys. Rev. B 89, 195205), and count from that method's own band edges. The ions beyond the cell are added, as a second vibration that a point charge displaces, to the relaxation energies, Huang–Rhys factors, light, barriers and cross-sections. Cross-sections follow Alkauskas, Yan and Van de Walle (Phys. Rev. B 90, 075202), on each method's anharmonic curves. All take HSE06's electron–phonon coupling with the bands within 26 meV of the edge, uncorrected for the cell's charge, and a point charge's Sommerfeld factor at HSE06's harmonic mean mass. That analysis is by our own code. There is no spin–orbit coupling, dispersion term, vibrational entropy or narrowing of the gap by vibrations.", "lab_check": {"result": "This kind missed most of the marks that were set before it was compared with measurements. Only its levels passed. The figures are HSE06's, mostly for Si, Ge and GaN, and no gate oxide or silicon nitride was checked.", "levels": "Passed in HSE06 and DD-r²SCAN, and missed in the other two. 55 of 57 were found, and missed by 0.13 eV on average (10% of the gap), and by up to 0.67. DD-r²SCAN's missed by 0.13, HISS's by 0.18 and r²SCAN's by 0.28. Differences within a host missed by 0.14 eV, which is 90% of their mean size, though those over 0.2 eV had the right sign in 93% of pairs. The only three in oxides (Ga₂O₃ and ZnO) were all about 0.4 eV too shallow (34 to 71% of their depth). HSE06's gaps of GaN and AlN are 8% too narrow, and the other hybrids' 5 to 16% too wide. Oxides' gaps may be further off.", "relaxation_energies": "Missed. 20 were too large by 0.17 eV on average (53% of the measured mean), as an offset and not a factor, and the other hybrids' were larger still. In GaN about 0.07 eV of that comes from how the measured ones are defined. Changes within a host were good to 28%, and those over 0.1 eV had the right sign in 96% of pairs. Ten phonon energies were 37% too low, largely as they leave out the ions beyond the cell.", "light": "Missed. All 16 energies were too low, by 0.45 eV on average (17%; DD-r²SCAN's missed by 12% and HISS's by 11%) and by up to 1.3 in ZnO, though changes over 0.2 eV within a host all had the right sign. Ten widths in GaN were within 11% on average, but their order was unreliable.", "cross_sections": "Missed badly. 30 of 44 got a value. The 16 that release under three times their relaxation energy were off by a median factor of 10, and by up to 10⁵. The other 14 were off by a median factor of about 6,000, and by up to 10¹⁰ or more, nearly all too low, as were all 7 at attractive centres.", "barriers": "Missed. The cross-sections' own had a value for only 11, which missed by 0.02 eV on average, or as much as their size. Of the 16 classical barriers on the curves, 8 were under 0.1 eV, and the rest were 0.12 to 2.3 eV. So a high barrier or a small cross-section here doesn't show that the real capture is slow."}, "known_error": "A random sample, of 69 levels of 25 defects, was repeated in HSE06 in a cell about twice as large, at one k-point. In gaps over 2 eV the levels moved by 0.3% of the gap on average, the relaxation energies by 1.5% of their mean and the barriers by 5% of theirs. In narrower gaps those were 1.3%, 7% and 27%, the last mostly in a few cases. Cross-sections typically moved under twofold, but at worst by over 10⁵ (in Ge). By the later, fuller set of those repeats, about one in nine distances between the minima, and one in seven Huang–Rhys factors, moved by 10% or more. Searching 26 crossings in all coordinates changed their barriers by about 20% of their mean, and lowered 5 by over 0.1 eV. In a small cell, VASP's HSE06 repeated 172 sums of the two relaxation energies to 0.3% of their mean in the wider gaps, and to 0.5% in the narrower. In one more it ended in another electronic state, and was 55% higher. A barrier that rests on an extended curve is rough. Searching 61 defects again, with three times the random moves, found a lower state at 7 of their 183 stable charges (4%).", "definitions": "Q is the mass-weighted distance along the straight line from the higher charge's minimum (x = 0) to the lower's (x = 1). A charge's relaxation energy is its energy at the other's structure above its own minimum. Its phonon energy is from the cell's curvature along Q about that minimum, and its Huang–Rhys factor counts the phonons in its relaxation. A barrier on the curves is the least classical energy at which the two states meet, with the carrier at its band's edge. Tunnelling or a crossing off the line can make a real activation energy far lower, and a repulsive centre's field adds to it. Marcus's is (released − λ)²/4λ, for the mean relaxation energy λ, where the two are within twofold. A capture is inverted if it releases more than the final charge's relaxation energy. Light's energies are vertical ones, between the level and that band's edge. They're given where they lie in the gap and both charges keep the carrier on the defect, and don't show that it glows. A width is at half height, for a Gaussian. It takes one vibration along the line for all those in the cell, and so is narrower than they would give wherever soft and stiff ones both take part. A cross-section is for direct capture by many phonons alone, into one final structure, and is the coefficient over √(3kT/m), with the density-of-states mass. It leaves out capture through excited or hydrogen-like states, other vibrations, Auger capture and light, so a real one can be far larger. The carrier is taken to be in its band, though many oxides trap holes by themselves. A host's atom between the sites, with an empty site beside it, has sometimes just swung aside by about 1 Å, with its bonds whole. A small v is a vacancy.", "notes_with_values_in_HSE06_unless_they_name_another_method": ["In this host HSE06 traps a hole with no defect, about 0.11 eV from its band's edge. So a defect binds one only by as much as its level is deeper than that.", "Some of these results are doubtful; see the notes after them."], "band_gap_eV": {"HSE06": 5.72, "DD-r²SCAN": 6.58, "HISS": 6.58, "r²SCAN": 4.59}, "level_above_valence_band_eV": {"HSE06": 2.26, "DD-r²SCAN": 2.44, "HISS": 2.68, "r²SCAN": 1.32}, "distance_between_the_minima_u½Å": {"HSE06": 7.24, "DD-r²SCAN": 7.15, "HISS": 7.18, "r²SCAN": 7.1}, "longest_move_of_an_atom_Å": {"HSE06": 1.21, "DD-r²SCAN": 1.2, "HISS": 1.21, "r²SCAN": 1.17}, "part_of_each_relaxation_energy_from_ions_beyond_the_cell_eV": 0.28, "states": [{"charge": 0, "net_spin_μB": 0, "structure_in_HSE06": "One N lies between the sites, with 1 O at 1.50 Å and 3 Hf at 2.13 to 2.45 Å. One In lies on a 7-fold site of Hf, with 6 O at 2.06 to 2.29 Å. A 3-fold site of O is empty, 1.27 Å from the N and 2.27 Å from the In. Those two atoms are 3.33 Å apart.", "relaxation_energy_eV": {"HSE06": 2.34, "DD-r²SCAN": 2.43, "HISS": 2.54, "r²SCAN": 1.82}, "phonon_energy_meV": {"HSE06": 49, "DD-r²SCAN": 48, "HISS": 52, "r²SCAN": 46}, "Huang_Rhys_factor": {"HSE06": 46.0, "DD-r²SCAN": 48.0, "HISS": 47.0, "r²SCAN": 37.0}}, {"charge": -1, "net_spin_μB": 1, "structure_in_HSE06": "One N lies on a 3-fold site of O, with 2 Hf at 2.10 to 2.11 Å, 1 In at 2.19 Å and 2 O at 2.67 to 2.68 Å. One In lies on a 7-fold site of Hf, with 6 O at 2.12 to 2.39 Å and 1 N at 2.19 Å. Those two atoms are 2.19 Å apart.", "relaxation_is_a_rough_one_from_an_extended_curve_in": "HSE06, HISS and r²SCAN", "relaxation_energy_eV": {"HSE06": 4.07, "DD-r²SCAN": 4.18, "HISS": 4.6, "r²SCAN": 3.89}, "phonon_energy_meV": {"HSE06": 38, "DD-r²SCAN": 38, "HISS": 40, "r²SCAN": 37}, "Huang_Rhys_factor": {"HSE06": 100.0, "DD-r²SCAN": 100.0, "HISS": 110.0, "r²SCAN": 100.0}}], "electron_capture": {"reaction": "In_Hf–N_O(0) + e⁻ → In_Hf–N_O(-1)", "centre": "neutral", "energy_released_eV": {"HSE06": 3.46, "DD-r²SCAN": 4.14, "HISS": 3.9, "r²SCAN": 3.26}, "barrier_rests_on_an_extended_curve_in": "HSE06, DD-r²SCAN, HISS and r²SCAN", "barrier_on_the_curves_eV": {"HSE06": 0.06, "DD-r²SCAN": 0.01, "HISS": 0.07, "r²SCAN": 0.06}, "Marcus's_barrier_eV": {"HSE06": 0.01, "DD-r²SCAN": 0.05, "HISS": 0.01}, "absorbed_light_that_frees_the_carrier_eV": {"DD-r²SCAN": 6.57, "HISS": 6.44}, "no_cross_section": "No usable electron–phonon coupling was obtained."}, "hole_capture": {"reaction": "In_Hf–N_O(-1) + h⁺ → In_Hf–N_O(0)", "centre": "attractive", "energy_released_eV": {"HSE06": 2.26, "DD-r²SCAN": 2.44, "HISS": 2.68, "r²SCAN": 1.32}, "barrier_rests_on_an_extended_curve_in": "r²SCAN", "barrier_on_the_curves_eV": {"HSE06": 0.01, "DD-r²SCAN": 0.0, "HISS": 0.01}, "Marcus's_barrier_eV": {"HSE06": 0.07, "DD-r²SCAN": 0.06, "HISS": 0.06}, "emitted_light_eV": {"HISS": 0.14}, "no_cross_section": "No usable electron–phonon coupling was obtained."}, "agreement_between_methods": {"the_level_lies": {"in the gap's lower half": "HSE06, DD-r²SCAN, HISS and r²SCAN"}, "the_lower_barrier_on_the_curves_is": {"the hole's": "HSE06 and HISS", "neither, within 0.05 eV or both too high": "DD-r²SCAN", "the electron's": "r²SCAN"}, "the_electron's_capture_is": {"not inverted": "HSE06, DD-r²SCAN, HISS and r²SCAN"}, "the_hole's_capture_is": {"not inverted": "HSE06 and r²SCAN", "inverted": "DD-r²SCAN and HISS"}, "range_of_λ_among_the_hybrids_as_percent_of_its_mean": 11}, "atoms_in_HSE06": {"orbital_that_takes_the_carrier": "By Löwdin's projections at x = 0.5 and one k-point, which can make like atoms differ, it has 57% on N1 (mostly p) and 20% on O1 (mostly p), and 1% on the half of the atoms that is furthest from the defect.", "bonds_and_near_distances_that_change_most_Å_from_0_to_-1": ["O1–N1 1.501 → 2.797", "Hf3–N1 2.451 → 3.710", "N1–In1 3.332 → 2.186", "O5–In1 2.174 → 2.362", "Hf1–N1 2.273 → 2.109", "Hf5–O2 2.079 → 1.966"], "columns": "atom | place at x = 0, in Å from the defect's middle | move to x = 1, in Å | moments at x = 0 and 1, in μB | Bader charges likewise", "nearest_atoms": ["N1 | 0.11 0.12 1.49 | 0.24 0.18 -1.17 | 0.00 0.74 | -0.97 -1.23", "In1 | -0.43 -0.42 -1.75 | 0.08 0.03 0.12 | 0.00 0.02 | 2.01 2.00", "O1 | 0.09 1.03 2.69 | -0.24 0.18 0.23 | 0.00 0.01 | -1.00 -1.36", "O2 | 1.32 -1.35 -1.19 | 0.12 -0.14 -0.16 | 0.00 0.00 | -1.34 -1.34", "Hf1 | 2.03 -0.79 0.68 | 0.10 -0.04 -0.15 | 0.00 0.04 | 2.74 2.72", "O3 | -1.12 -1.86 -3.12 | 0.03 0.02 0.04 | 0.00 0.00 | -1.38 -1.38", "O4 | 0.73 1.23 -2.31 | 0.04 -0.01 -0.08 | 0.00 0.01 | -1.35 -1.34", "Hf2 | -0.93 1.90 0.97 | 0.02 -0.06 0.02 | 0.00 0.05 | 2.68 2.72", "O5 | -1.85 0.78 -0.62 | -0.25 0.05 0.02 | 0.00 0.01 | -1.39 -1.40", "O6 | -1.51 -1.95 -0.43 | -0.04 0.00 0.01 | 0.00 0.01 | -1.39 -1.39", "O7 | -1.60 0.73 -3.34 | 0.00 0.01 0.02 | 0.00 0.00 | -1.39 -1.40", "Hf3 | -1.24 -0.42 3.46 | -0.04 0.08 0.12 | 0.00 0.00 | 2.75 2.77", "O8 | -2.46 0.74 1.98 | 0.03 -0.04 0.00 | 0.00 0.01 | -1.41 -1.41", "O9 | 0.93 -2.42 1.22 | -0.06 0.16 0.03 | 0.00 0.03 | -1.35 -1.35", "Hf4 | 1.74 2.30 3.13 | -0.14 -0.06 0.00 | 0.00 0.00 | 2.76 2.77", "Hf5 | 2.46 -2.88 -2.02 | 0.05 -0.08 -0.07 | 0.00 0.00 | 2.77 2.75"]}, "curves_in_HSE06": {"columns": "x | Q in u½Å | the cell's energy in eV above its own minimum, of In_Hf–N_O(0) | of In_Hf–N_O(-1). Brackets mark a point that the curve leaves out, as one charge's electrons are changing their state there or before it, and a dash one that wasn't obtained.", "points": ["-0.33 | -2.41 | 2.632 | –", "-0.26 | -1.88 | 1.436 | –", "-0.18 | -1.33 | 0.635 | –", "-0.12 | -0.84 | 0.224 | (3.828)", "0.00 | 0.00 | 0.000 | (3.535)", "0.10 | 0.72 | 0.115 | 3.115", "0.20 | 1.45 | 0.386 | 2.477", "0.30 | 2.17 | 0.726 | 1.872", "0.40 | 2.90 | 1.080 | 1.386", "0.50 | 3.62 | 1.412 | 1.015", "0.60 | 4.35 | 1.682 | 0.737", "0.70 | 5.07 | 1.814 | 0.538", "0.80 | 5.79 | 1.878 | 0.313", "0.90 | 6.52 | 1.941 | 0.083", "1.00 | 7.24 | 2.057 | 0.000", "1.13 | 8.20 | 2.386 | 0.172", "1.24 | 8.99 | 2.899 | 0.636", "1.35 | 9.75 | 3.676 | 1.436", "1.45 | 10.49 | 4.778 | 2.633"]}, "host_crystal": {"primitive_cell_Å": ["5.1136 0.0000 -0.0068", "0.0000 5.1816 0.0000", "-0.8647 0.0000 5.2237"], "supercell_matrix": [[-1, 2, -1], [1, 2, 1], [2, -1, -1]], "nearest_image_Å": 12.4, "means_over_directions_in_r²SCAN": {"optical_permittivity": 4.55, "static_permittivity": 17.6, "mean_longitudinal_optical_phonon_meV": 83}, "masses_of_one_band_and_valley_in_HSE06": {"electron": {"density_of_states": 1.6, "harmonic_mean": 1.3}, "hole": {"density_of_states": 3.1, "harmonic_mean": 2.7}}}, "notes_on_the_results": {"notes_with_values_in_HSE06_unless_they_name_another_method": ["In In_Hf–N_O(0), N has left its site.", "In_Hf–N_O(0) is never the lowest charge (a negative U), by at least 0.13 eV: +1 and -2 are equal at 2.12 eV from the valence band's edge, though their lowest states and its own aren't all on one kind of site.", "At the other charge's structure In_Hf–N_O(0) has a lower electronic state than the one whose values are given: by 0.96 eV in HSE06 (net spin 2 μB), 1.28 eV in DD-r²SCAN (net spin 2 μB), 1.18 eV in HISS (net spin 2 μB) and 0.81 eV in r²SCAN (net spin 2 μB).", "This In_Hf–N_O(-1) lies 0.17 eV above the lowest that was found at that charge, and so is metastable. The level between the two charges' lowest states is at 2.08 eV from the valence band's edge.", "In_Hf–N_O(-1) is never the lowest charge (a negative U), by at least 0.10 eV: +1 and -2 are equal at 2.12 eV from the valence band's edge, though their lowest states and its own aren't all on one kind of site.", "In HSE06, DD-r²SCAN, HISS and r²SCAN an atom moves by over 0.6 Å, so one straight vibration describes the change only roughly.", "In DD-r²SCAN and r²SCAN the carrier changes its orbital on the defect between the minima. The curves keep to one orbital, so barriers beyond that change are less sure."]}, "run_times": ["HSE06 relaxation and search for lower electronic states in our DFT code, 4 runs (144 atoms): 32 to 66 s each on one H100.", "HSE06 in our DFT code: both charges' relaxations, the points of both curves, and the searches for lower electronic states (144 atoms): 396 s on one H100.", "HSE06 relaxation of the perfect supercell, and band edges in the primitive cell, in our DFT code (144 atoms): 19 s on one H200.", "HSE06 electron–phonon couplings with the band edges in our DFT code (144 atoms): 72 s on one H100.", "DD-r²SCAN in our DFT code: both charges' relaxations, the points of both curves, and the searches for lower electronic states (144 atoms): 586 s on one H100.", "DD-r²SCAN relaxation of the perfect supercell, and band edges in the primitive cell, in our DFT code (144 atoms): 17 s on one H200.", "HISS in our DFT code: both charges' relaxations, the points of both curves, and the searches for lower electronic states (144 atoms): 501 s on one H100.", "HISS relaxation of the perfect supercell, and band edges in the primitive cell, in our DFT code (144 atoms): 49 s on one H200.", "r²SCAN in our DFT code: both charges' relaxations, the points of both curves, and the searches for lower electronic states (144 atoms): 1,885 s on 32 vCPUs (Intel Xeon 6975P-C).", "r²SCAN relaxation of the perfect supercell, and band edges in the primitive cell, in our DFT code (144 atoms): 20 s on 32 vCPUs (AMD EPYC)."]}